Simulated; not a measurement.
{"formula": "Al3H7S", "space_group": "P3m1", "property": "orbital make-up of the electronic states", "method": {"name": "r²SCAN+rVV10, with Löwdin's projections of the states", "program": "our DFT code", "known_error": "In our tests on 61 crystals, our DFT code and VASP agreed within 0.05 eV on a centre and 1 point on a share nine times in ten, but another choice of orbitals often changes a share by 10 to 60% of itself, and typically moves a centre by 0.1 eV, or by 0.3 for an early metal's d and 0.7 for a metal's p."}, "notes": ["Our DFT code projects the states on free atoms' orbitals, made orthogonal by Löwdin's method, and our own script averages over energy, so counts and shares are approximate.", "A shell's centre is the mean energy of the middle 80% of its filled states, over all its element's atoms, and its marks are the means around their 10% and 90% points. Its count includes its share of the bonds, so a formally empty shell has one too.", "Energies are from the valence-band top, and states are counted down to −12 eV, or −17 for Al 3p and S 3p. A shell may have gaps between its marks, so its centre is a mean and needn't be a level. Weight in a distant band can pull a mark far out, and the centre too.", "The shares of the highest filled and the lowest empty state are means over any states that are degenerate with them. Those within 0.3 eV can differ, since a flatter band nearby can outweigh that state.", "The remaining notes are on the crystal's structure and ground state.", "The gap in r²SCAN+rVV10 is typically 20 to 30% too narrow, by our tests."], "caution": "Some of these results are doubtful; see the notes after them.", "structure": {"cell": {"a": 5.569, "c": 5.407}, "sites": [["Al", "3d", 0.1674, 0.8326, 0], ["H", "1a", 0, 0, 0.2037], ["H", "3d", 0.4762, 0.5238, 0.1684], ["H", "3d", 0.8533, 0.1467, 0.8665], ["S", "1b", "1/3", "2/3", 0.6946]], "relaxed_in": "r²SCAN+rVV10", "starting_structure": "a calculated one from the Alexandria database"}, "values": {"filled_shells": {"Al 3p": {"electrons_per_atom": 1.7, "centre_eV": null, "lower_mark_eV": null, "upper_mark_eV": -1.3}, "H 1s": {"electrons_per_atom": 1.2, "centre_eV": -2.97, "lower_mark_eV": -6.9, "upper_mark_eV": -0.6}, "S 3p": {"electrons_per_atom": 4.8, "centre_eV": -1.15, "lower_mark_eV": -3.9, "upper_mark_eV": -0.2}}, "shares_within_0.3_eV_of_the_valence_band_top_percent": {"S 3p": 60, "H 1s": 35, "Al 3p": 2, "the rest": 3}, "shares_within_0.3_eV_of_the_conduction_band_bottom_percent": {"Al 3p": 31, "H 1s": 8, "S 3p": 1, "the rest": 61}, "shares_of_the_highest_filled_state_percent": {"S 3p": 60, "H 1s": 37, "the rest": 3}, "shares_of_the_lowest_empty_state_percent": {"Al 3p": 27, "H 1s": 1, "S 3p": 1, "the rest": 70}}, "ground_state": {"method": "r²SCAN+rVV10", "program": "our DFT code", "energy_above_hull_meV_per_atom": 73, "magnetic_order": "none"}, "notes_on_the_results": {"notes": ["Part of Al 3p lies far down, among the s bands, which pull its lower mark down to −9.4 eV, and can pull its centre too, which comes out at −4.08 eV, so neither is given as a value.", "The rest of the states lies in shells that aren't named, such as most elements' outer s, or in no orbital, as between the atoms. At the conduction-band bottom it is so large that the named shells are a poor description."]}, "run_times": {"this_property": ["Our DFT code, r²SCAN+rVV10 single point with density of states (11 atoms, 5×5×5 k-mesh, 1,440-point k-mesh for the density of states): 13 s on 16 vCPUs (Intel Xeon)."]}}